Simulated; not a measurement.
{"formula": "Cs2RbAg3Sb2", "space_group": "R-3m", "property": "orbital make-up of the electronic states", "method": {"name": "r²SCAN+rVV10, with Löwdin's projections of the states", "program": "our DFT code", "known_error": "In our tests on 61 crystals, our DFT code and VASP agreed within 0.05 eV on a centre and 1 point on a share nine times in ten, but another choice of orbitals often changes a share by 10 to 60% of itself, and typically moves a centre by 0.1 eV, or by 0.3 for an early metal's d and 0.7 for a metal's p."}, "notes": ["Our DFT code projects the states on free atoms' orbitals, made orthogonal by Löwdin's method, and our own script averages over energy, so counts and shares are approximate.", "A shell's centre is the mean energy of the middle 80% of its filled states, over all its element's atoms, and its marks are the means around their 10% and 90% points. Its count includes its share of the bonds, so a formally empty shell has one too.", "The shares of the highest filled and the lowest empty state are means over any states that are degenerate with them. Those within 0.3 eV can differ, since a flatter band nearby can outweigh that state.", "The empty d shell of Cs isn't projected on, so the other atoms' shares take in part of that weight.", "These states are calculated without spin–orbit coupling, which would split Cs 5p, Rb 4p and Sb 5p.", "The remaining notes are on the crystal's structure and ground state.", "The gap in r²SCAN+rVV10 is typically 20 to 30% too narrow, by our tests."], "caution": "Some of these results are doubtful; see the notes after them.", "values": {"filled_shells": {"Cs 5p": {"electrons_per_atom": 6.0, "centre_eV": -8.99, "lower_mark_eV": -9.5, "upper_mark_eV": -8.3}, "Rb 4p": {"electrons_per_atom": 6.0, "centre_eV": -12.22, "lower_mark_eV": -12.3, "upper_mark_eV": -12.2}, "Ag 4d": {"electrons_per_atom": 9.9, "centre_eV": -3.81, "lower_mark_eV": -4.4, "upper_mark_eV": -3.2}, "Sb 5s": {"electrons_per_atom": 1.7, "centre_eV": -8.19, "lower_mark_eV": -9.5, "upper_mark_eV": -4.4}, "Sb 5p": {"electrons_per_atom": 4.4, "centre_eV": -1.04, "lower_mark_eV": -3.8, "upper_mark_eV": -0.2}}, "shares_within_0.3_eV_of_the_valence_band_top_percent": {"Sb 5p": 84, "Ag 4d": 7, "the rest": 9}, "shares_within_0.3_eV_of_the_conduction_band_bottom_percent": {"Sb 5p": 9, "Sb 5s": 3, "Ag 4d": 1, "the rest": 87}, "shares_of_the_highest_filled_state_percent": {"Sb 5p": 88, "Ag 4d": 7, "the rest": 5}, "shares_of_the_lowest_empty_state_percent": {"Sb 5p": 16, "Sb 5s": 4, "the rest": 79}}, "structure": {"cell": {"a": 6.561, "c": 22.902}, "sites": [["Cs", "6c", 0, 0, 0.4143], ["Rb", "3a", 0, 0, 0], ["Ag", "9d", 0.5, 0, 0.5], ["Sb", "6c", 0, 0, 0.2509]], "relaxed_in": "r²SCAN+rVV10", "starting_structure": "a calculated one from the Open Quantum Materials Database"}, "ground_state": {"method": "r²SCAN+rVV10", "program": "our DFT code", "energy_above_hull_meV_per_atom": 33, "magnetic_order": "none"}, "notes_on_the_results": {"notes": ["Energies are from the valence-band top, and states are counted down to −12 eV, or −17 for Cs 5p, Rb 4p, Sb 5s and Sb 5p. A shell may have gaps between its marks, so its centre is a mean and needn't be a level. Weight in a distant band can pull a mark far out, and the centre too.", "The highest energy at which Cs 5p holds most of the states is −8.51 eV, with no empty range between that and the next filled states. The highest energy at which Rb 4p holds most of the states is −12.16 eV, and the next band begins 2.55 eV above that.", "The rest of the states lies in shells that aren't named, such as most elements' outer s, or in no orbital, as between the atoms. At the conduction-band bottom it is so large that the named shells are a poor description. Most metals' empty p shells aren't projected on, so their neighbours' counts and shares take in part of that weight."]}, "run_times": {"this_property": ["Our DFT code, r²SCAN+rVV10 single point with density of states (8 atoms, 5×5×5 k-mesh, 10×10×10 k-mesh for the density of states): 25 s on 16 vCPUs (Intel Xeon)."]}}